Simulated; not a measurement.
{"formula": "TlAg2ICl2", "space_group": "P2_1/m", "property": "Bader charges", "method": {"name": "r²SCAN+rVV10, with Bader's analysis of the density", "program": "our DFT code", "known_error": "In our tests on over 100 crystals, our DFT code's and VASP's mean charges of an element differed by 0.01 e in the median, and by about 0.3 e at most, in perchlorates, where our DFT code's match a calculation with all the electrons."}, "notes": ["A Bader charge is not an oxidation state: in a salt it's usually smaller, and in an alloy it also counts how the atoms share the space.", "Our own script averages the atoms' charges, and gives any maximum of the density on a bond between two like atoms of a non-metal or metalloid to those atoms.", "The values leave out spin–orbit coupling.", "The remaining notes are on the crystal's structure and ground state.", "r²SCAN+rVV10 puts Cu's and Ag's filled d levels too high, so such a compound's gap is typically 1 to 2 eV too narrow, and can close.", "With spin–orbit coupling a gap in r²SCAN+rVV10 is usually too narrow, so it needn't be nearer the real one than the gap without."], "structure": {"cell": {"a": 7.341, "b": 5.67, "c": 8.43, "beta": 107.63}, "sites": [["Tl", "2e", 0.1686, 0.25, 0.3584], ["Ag", "4f", 0.401, 0.5006, 0.8253], ["I", "2e", 0.7554, 0.25, 0.9379], ["Cl", "2e", 0.093, 0.25, 0.688], ["Cl", "2e", 0.6135, 0.25, 0.4358]], "relaxed_in": "r²SCAN+rVV10", "starting_structure": "a calculated one from the Open Quantum Materials Database"}, "values": {"mean_charges_e": {"Tl": 0.74, "Ag": 0.41, "I": -0.28, "Cl": -0.64}, "mean_basin_volumes_Å3": {"Tl": 31.3, "Ag": 19.8, "I": 40.6, "Cl": 27.9}}, "ground_state": {"method": "r²SCAN+rVV10", "program": "our DFT code", "energy_above_hull_meV_per_atom": 26, "magnetic_order": "none"}, "run_times": {"this_property": ["Our DFT code, r²SCAN+rVV10 single point with Bader charges (12 atoms, 120 k-points): 20 s on 16 vCPUs (Intel Xeon)."]}}